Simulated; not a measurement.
{"film": "amorphous In–Ga–Zn oxide (In:Ga:Zn = 1:2:1)", "defect": "one H in an oxygen vacancy", "series": "Single H atoms in oxygen vacancies in amorphous In–Ga–Zn oxide (In:Ga:Zn = 1:2:1), from site to site", "method": "Plane-wave PAW DFT in our DFT code, at the one k-point (¼, ¼, ¼) and at the film's own fixed lattice. r²SCAN found the structures, with the middle of a smooth cutoff at 330 eV in the searches and then at 540 eV. HSE06, DD-PBE0 and HISS are single points at those structures, at 510 eV. DD-PBE0 has 1/ε∞ = 0.287 of exact exchange, by the film's calculated ε∞, and HISS is a double range-separated hybrid. An even number of electrons was relaxed without spin, and then tested for a lower magnetic state in r²SCAN, but in the hybrids only at saddles with a narrow gap. \"HSE06, relaxed\" is no single point, but has each structure converged again in HSE06. At each charge DFT relaxed starting structures about the site, and for a full shell that stayed there a learned potential proposed more. The lowest form at the site was taken, which needn't be the lowest in the cell. Where hops were searched, it then settled, step by step, into any lower minimum that it reaches with its electrons kept, either over less than 0.2 eV or, if that minimum is no hop away, by a way no higher than its lowest hop. Values are for the settled form unless they say otherwise. Only forms with the H on metal were searched, and a hydroxyl beside trapped electrons may lie lower. Further electrons count as the defect's if a metal within 4.2 Å of the H has a good share of them, so their trap may be a new bond beside it. Some starts at −1 moved metals or an O by 1 to 3 Å to make room for one, and how fast such a form arises is unknown. The learned potential followed up only the first round of those starts, and only where that gave a new or lower form. A formation energy has the Fermi level at the conduction edge, counts O from ½O₂ and H from ½H₂ at rest, and has Kumagai and Oba's correction for a charge's images. A level (q/q′) is the Fermi level at which those charges tie. Levels are counted from the same method's conduction edge in the perfect cell, with its atoms at rest, so a negative one is in the gap and a positive one in the band. That edge is at Γ, from a 2×2×2 mesh. Electrons that spread over more than a quarter of the atoms are the band's, and give no value. Atoms' shares and charges, lengths and harmonic wavenumbers are r²SCAN's. A free energy adds the ideal gas and three modes for each atom that comes or goes, and no other change in the film's vibrations or edges. To see whether the glass itself had relaxed, each full shell's form was undone, with any missing O put back in the best of up to 25 holes. A form one hop away wasn't, and may include such a gain. It's the end of one of the lowest few hops, and others may end lower. In, Ga and Zn count as bonded to O within 2.65, 2.35 and 2.5 Å, and to H within 2.45, 2.2 and 2.25. A bond to O is broken or made if it passes that by 0.15 Å on both sides. Coordinates are in Å from the O, the vacant site, the H or the middle of two H.", "film's_making": "The film is modelled by 8 cubic, periodic and stoichiometric cells of 171 atoms, with no surface and no hydrogen of their own. A learned potential cooled each from a melt, at 10 K/ps from 1,900 to 700 K, at no pressure. r²SCAN relaxed the cells to zero pressure, though a cube keeps a shear stress of about 1 GPa, and aged them: it put a vacancy (neutral, and +2) or a proton at each O, or a hydride beside each metal atom, relaxed, undid that and relaxed again, and kept any form that was over 0.04 eV lower with no O–O or metal–metal bond. A wider search can still find lower ones. A sputtered or ALD film isn't made so, and its structure may differ.", "known_errors": "At 34 sites r²SCAN's search was repeated with twice the effort and another seed. Of their 60 forms, 49 kept their energy within 0.05 eV. Seven came out lower, by up to 0.4 eV (about 30% of r²SCAN's gap), and four higher, by up to 0.75. Forms in five compositions were relaxed again in cells eight times as large, in r²SCAN at the lower cutoff and with no new search. Some bare vacancies then gave their electrons to the band, and fell by 0.4 to 1.5 eV (30% of r²SCAN's gap or more), so the small cell can hold forms that a film wouldn't. They were all three neutral ones whose filled level lay within 0.3 eV of the conduction edge, three of 13 from there to 0.7, and seven of nine at +1 within 0.6, but none of 13 deeper forms. With electrons kept at the defect, 39 levels moved by 0.05 eV (root mean square; 4% of that gap), and 81 formation energies by 0.06, but 20 others, in which more than five atoms move over 0.5 Å, by 0.18 (15%). At the same structures, 16 r²SCAN levels differed in VASP by 0.04 eV, and 40 formation energies by 0.07 (root mean squares; 3 and 5% of the gap). From each method's conduction edge, 29 levels lay on average 0.57 eV higher in r²SCAN than in the RPA with G₀W₀'s edge, and 0.40 higher in HSE06 (19 and 14% of G₀W₀'s gap). DD-PBE0's and HISS's differed from the RPA's by 2 and 5% of it (root mean squares), though their gaps are 17% wider. Those tests were made before starts that rearrange the film were added at −1. With about twice the starts, that form's energy then stayed within 0.05 eV at 11 of 16 sites, fell at two, by up to 0.7 eV (about half of r²SCAN's gap), and rose at three, by up to 0.5. In cells eight times as large, 20 forms with two electrons trapped beside one H were relaxed again too. Five of the nine whose filled level lay over r²SCAN's conduction edge or within 0.3 eV of it gave them to the band, but none of 11 deeper ones. With their electrons kept, their levels moved by 0.05 eV (root mean square; 3% of r²SCAN's gap). ", "lab_check": "We found no measured thermodynamic level or formation energy of this defect in an amorphous film, so those and their trends with composition are unchecked. In crystalline ZnO, r²SCAN makes H on an O site a shallow donor, as is observed. Five of hydrogen's harmonic wavenumbers in crystalline ZnO and In₂O₃ were 5.3% from measured ones in r²SCAN (root mean square, with the stretches' anharmonicity taken out), which just misses our bar of 5%. This defect's two were 8% low and 5% high. HSE06's gap of amorphous InGaZnO₄ is 21% under measured ones, and DD-PBE0's and HISS's are 8 to 9% over.", "cell": {"atoms": "In18 Ga36 Zn18 O99", "side_Å": 12.86, "film's_density_g/cm³": 5.66}, "site": "cell 1, site 142 (InGa2), an O that was chosen at random, apart from its cell's others", "that_O_in_the_perfect_film": {"its_metals_(and_how_many_O_each_has)": "Ga at 1.90 Å (4 O), Ga at 1.90 Å (4 O), In at 2.17 Å (5 O)", "Bader_charge_e": -1.32, "electron's_potential_energy_over_the_mean_at_O_eV": -0.38, "atoms_within_3.5_Å_xyz": "O 0.00 0.00 0.00; Ga -0.27 -1.38 -1.27; Ga 1.64 -0.04 0.96; In -1.20 1.81 0.05; O 2.49 -0.70 -0.51; O 1.48 1.53 1.82; O -2.01 -1.74 -1.01; O 0.33 -0.69 -2.89; In 2.07 0.42 -2.20; O -1.40 2.13 -2.02; O 0.61 -3.03 -1.31; O -1.07 2.49 1.99; O -3.23 1.01 0.32; O 2.18 -1.02 2.49"}, "cell's_gap_eV": {"r²SCAN": 1.49, "HSE06": 2.67, "DD-PBE0": 3.74, "HISS": 3.58, "HSE06, relaxed": 2.74}, "calculated_static_permittivity_in_the_correction": 12.2, "charges": [{"charge": "+1", "starting_structures": "29", "hydrogen_is": "H on metal", "hydrogen": [{"nearest_O_Å": 2.462, "its_metals": "Ga at 1.74 Å (3 O), In at 1.90 Å (5 O)", "Bader_charge_e": -0.44}], "from_the_chosen_site_Å": 0.44, "film's_change": {"furthest_move": "O by 1.01 Å", "move_over_0.5_Å": "5 O, 1 In, 1 Ga and 1 Zn", "bonds_broken": "1 In–O, 2 Ga–O and 2 Zn–O", "bonds_made": "1 In–O, 3 Ga–O and 3 Zn–O"}, "atoms_within_3.5_Å_xyz": "H 0.00 0.00 0.00; Ga -0.11 -1.46 -0.94; In -0.10 1.85 0.41; O 2.31 -0.85 -0.08; O -1.85 -1.63 -0.50; O 0.46 -0.78 -2.56; O 1.55 1.35 1.86; O -1.29 2.06 -1.51; In 2.22 0.30 -1.80; O 1.42 2.21 -1.64; Ga 2.68 -0.10 1.57; Zn -3.10 -0.23 -0.58; O -0.93 2.09 2.33; O 0.57 -3.17 -0.99", "H's_wavenumbers_cm⁻¹": [1523, 805, 668], "formation_energy_eV": {"r²SCAN": 3.2, "HSE06": 3.34, "DD-PBE0": 3.84, "HISS": 4.08, "HSE06, relaxed": 3.36}, "of_which_the_images'_correction_in_r²SCAN_eV": 0.09, "to_add_for_a_free_energy_eV": {"note": "Those two gases can't be in equilibrium together. In H₂, water sets a far lower potential for O, which wasn't calculated."}}, {"charge": "0", "starting_structures": "12, of which 3 gave electrons to the conduction band", "hydrogen_is": "H on metal", "hydrogen": [{"nearest_O_Å": 2.552, "its_metals": "Ga at 1.61 Å (3 O)", "Bader_charge_e": -0.44}], "trapped_electrons": {"of_the_highest_filled_level": "In with 4 O has 37% (and gains 0.58 e)"}, "from_the_chosen_site_Å": 0.33, "film's_change": {"furthest_move": "O by 1.56 Å", "move_over_0.5_Å": "6 O and 2 Ga", "bonds_broken": "1 In–O, 2 Ga–O and 4 Zn–O", "bonds_made": "2 In–O and 3 Ga–O"}, "trapped_electrons'_Kohn–Sham_level_eV": {"r²SCAN": -0.56, "HSE06": -1.16, "DD-PBE0": -2.11, "HISS": -1.75, "HSE06, relaxed": -1.18}, "formation_energy_eV": {"r²SCAN": 4.52, "HSE06": 4.45, "DD-PBE0": 4.5, "HISS": 4.8, "HSE06, relaxed": 4.45}}, {"charge": "−1", "starting_structures": "130, of which 24 gave electrons to the conduction band, 5 trapped their charge elsewhere in the film and 11 went to another place or bonding", "hydrogen_is": "H on metal", "hydrogen": [{"nearest_O_Å": 2.592, "its_metals": "In at 1.80 Å (5 O)", "Bader_charge_e": -0.47}], "trapped_electrons": {"of_the_highest_filled_level": "Ga with 3 O has 23% (and gains 0.71 e), In with 4 O has 16% (and gains 0.47 e)", "closest_of_those_metals": "Ga–In at 2.65 Å, against 3.16 in the perfect film"}, "from_the_chosen_site_Å": 0.72, "film's_change": {"furthest_move": "O by 3.45 Å", "move_over_0.5_Å": "1 O and 1 Ga", "bonds_broken": "2 In–O and 1 Ga–O", "bonds_made": "2 Ga–O"}, "atoms_within_3.5_Å_xyz": "H 0.00 0.00 0.00; In -1.16 1.35 0.29; Ga 0.03 -2.19 -0.53; Ga 1.57 -0.78 1.71; O 0.31 -2.17 1.38; O 2.38 -1.24 0.03; O 0.51 -1.45 -2.24; In 2.14 -0.16 -1.73; O -1.30 1.64 -1.83; O -1.79 -2.35 -0.55; O 1.53 1.76 -2.01; O -0.88 1.96 2.27; O -3.12 0.37 0.65", "H's_wavenumbers_cm⁻¹": [1515, 707, 512], "trapped_electrons'_Kohn–Sham_level_eV": {"r²SCAN": -0.99, "HSE06": -1.68, "DD-PBE0": -2.64, "HISS": -2.3, "HSE06, relaxed": -1.7}, "formation_energy_eV": {"r²SCAN": 4.4, "HSE06": 3.99, "DD-PBE0": 3.59, "HISS": 3.98, "HSE06, relaxed": 3.94}, "of_which_the_images'_correction_in_r²SCAN_eV": 0.11, "to_add_for_a_free_energy_eV": {"for its H, against 0.05 bar of H₂": {"100 °C": 0.28}, "note": "Those two gases can't be in equilibrium together. In H₂, water sets a far lower potential for O, which wasn't calculated."}}], "level_(+1/−1)_from_the_conduction_edge_eV": {"r²SCAN": 0.6, "HSE06": 0.33, "DD-PBE0": -0.13, "HISS": -0.05, "HSE06, relaxed": 0.29}, "stable_charge_at_the_conduction_edge,_before_any_hop": {"r²SCAN": "+1", "HSE06": "+1", "DD-PBE0": "−1", "HISS": "−1", "HSE06, relaxed": "+1"}, "those_methods_agree_on_it": false, "formation_energy_of_this_site's_vacancy_with_no_H,_before_any_settling_elsewhere,_by_charge_eV": {"+2": {"r²SCAN": 2.92, "HSE06": 3.28, "DD-PBE0": 4.27, "HISS": 4.44, "HSE06, relaxed": 3.3}, "0": {"r²SCAN": 3.64, "HSE06": 3.5, "DD-PBE0": 3.61, "HISS": 4.06, "HSE06, relaxed": 3.49}}, "energy_of_filling_it_from_H₂,_for_each_H,_with_electrons_at_the_conduction_edge_eV": {"from charge 0 to +1": {"r²SCAN": -0.44, "HSE06": -0.17, "DD-PBE0": 0.23, "HISS": 0.01, "HSE06, relaxed": -0.13}, "from charge +2 to +1": {"r²SCAN": 0.28, "HSE06": 0.05, "DD-PBE0": -0.43, "HISS": -0.37, "HSE06, relaxed": 0.06}}, "notes": ["At charge +1, the film doesn't go back once the defect is undone, but in r²SCAN stays 0.12 eV over where it began.", "At charge 0, in r²SCAN, the highest filled level lies over the conduction edge or within 0.6 eV of it, so in a larger cell the band may take its electrons.", "At charge −1, a start in which the vacancy or its H went to another place or bonding lay 0.4 eV lower in the search."], "note_on_the_runs": "A run of rough relaxations has up to four, with the time of all and the steps of the longest.", "run_times": ["rough r²SCAN relaxations of a search, in our DFT code, 25 runs (171 atoms): 59 to 606 s each on 8 vCPUs (AMD EPYC).", "relaxations with a learned potential, and not DFT, 3 runs (171 atoms): 7 s each on one shared H100.", "rough r²SCAN relaxations of a search, in our DFT code, 66 runs (171 atoms): 99 to 3,934 s each on 4 vCPUs (AMD EPYC, AMD EPYC 9755, Intel Xeon).", "r²SCAN relaxation and single point, in our DFT code, 5 runs (171 atoms): 189 to 499 s each on 8 vCPUs (AMD EPYC, AMD EPYC 9755, Intel Xeon).", "single points in HSE06, DD-PBE0, HISS, with the search for lower states, in our DFT code, 3 runs (171 atoms): 45 to 94 s each on one H100.", "HSE06 relaxation and single point, in our DFT code, 3 runs (171 atoms): 24 to 69 s each on one H100.", "single points in HSE06, DD-PBE0, HISS, with the search for lower states, in our DFT code, 2 runs (171 atoms): 40 to 41 s each on one H200.", "HSE06 relaxation and single point, in our DFT code, 2 runs (171 atoms): 20 to 24 s each on one H200.", "r²SCAN force constants by finite differences, in our DFT code, 3 runs (171 atoms): 227 to 299 s each on 8 vCPUs (AMD EPYC, AMD EPYC 9755).", "the molecule O₂ in each method, in our DFT code (2 atoms): 88 s on one H200.", "the molecule H₂ in each method, in our DFT code (2 atoms): 43 s on one H200.", "r²SCAN relaxation and single point, in our DFT code (171 atoms): 17 s on one H200.", "single points in r²SCAN, HSE06, DD-PBE0, HISS, with the search for lower states, in our DFT code (171 atoms): 133 s on one H200.", "single points in HSE06, with the search for lower states, in our DFT code (171 atoms): 36 s on one H200."]}